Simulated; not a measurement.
{"formula": "VS2", "space_group": "P-3m1", "property": "electric field gradients and quadrupole couplings", "method": {"name": "r²SCAN+rVV10", "program": "dft", "known_error": "In our tests on 74 crystals, none a known magnet or with a U, 83 quadrupole couplings lay typically 10% from the measured ones, but small ones can be far off, and in four salts with nearly degenerate d orbitals Fe's Mössbauer splittings were mostly 1.6 to 3 times too large."}, "notes": ["The gradients are for atoms at rest. Vzz is the tensor's principal value of largest size. A coupling is the size of eQVzz/h, for the isotope's tabulated quadrupole moment Q (Stone, IAEA, INDC(NDS)-0833, 2021).", "The gradients are those of the magnetic state, whose order, uneven filling of the orbitals or slight distortion can give a site a gradient or an asymmetry that the structure's symmetry forbids. Where it makes a site's atoms differ, the largest is given. An NQR line leaves out the hyperfine field of that order, which would split it.", "The remaining notes are on the crystal's structure and ground state.", "A real form can lie above another if it is made at high pressure or temperature. DFT can also misrank two forms, as r²SCAN puts rutile above anatase, and hcp Co above bcc.", "r²SCAN+rVV10 can give a metal moments that are too large, or that the real one lacks, and can choose the wrong order."], "caution": "Some of these results are doubtful; see the notes after them.", "structure": {"cell": {"a": 3.257, "c": 5.745}, "sites": [["V", "1a", 0, 0, 0], ["S", "2d", "1/3", "2/3", 0.2473]], "relaxed_in": "r²SCAN+rVV10", "starting_structure": "a calculated one from the Alexandria database"}, "values": {"sites": {"V": {"Vzz_1e21_V_per_m2": -5.28, "asymmetry": 0.0, "Vzz_axis": "along c", "isotope": "51V", "quadrupole_coupling_size_MHz": 6.64, "highest_NQR_line_MHz": 1.42}, "S": {"Vzz_1e21_V_per_m2": -3.8, "asymmetry": 0.0, "isotope": "33S", "quadrupole_coupling_size_MHz": 6.37, "highest_NQR_line_MHz": 3.19}}}, "ground_state": {"method": "r²SCAN+rVV10", "program": "dft", "energy_above_hull_meV_per_atom": 27, "magnetic_order": "ferromagnetic", "kind_of_order_is_decided_in_this_method": false}, "notes_on_the_results": {"notes": ["By Löwdin's projections, V's d orbitals hold 3.73 electrons, and dxy + dx²−y² − (dxz + dyz)/2 − dz² is −0.19, with z along the axis of Vzz. These counts move charge from anions to cations, so they compare only between sites with like neighbours, and to about 0.03 electron. A positive imbalance makes Vzz more positive, but uneven p orbitals, which aren't counted, often outweigh it.", "At S, a coarser mesh of k-points may change the gradient by up to a quarter, or by 0.04 × 10²¹ V/m² where it is small.", "The remaining notes are on the crystal's structure and ground state.", "The crystal's relaxation moved far from the starting structure.", "The crystal's relaxation began in space group C2/m with 3 atoms in the primitive cell, and ended within 0.03 Å of the higher symmetry of space group P-3m1.", "Another structure of this formula, one from the Materials Project in space group P6_3/mmc, lies 13 meV per atom below the crystal.", "The magnetic order is undecided, since the lowest states are too close to rank with confidence.", "The ground state's bands, in r²SCAN+rVV10, touch or overlap only slightly, and that functional can close a real gap."]}, "run_times": {"this_property": ["r²SCAN+rVV10 single point with electric field gradients, 2 runs (3 atoms, spin-polarised): 36 s (7,500 k-points) and 88 s (19,652 k-points) on 16 vCPUs (AMD EPYC).", "r²SCAN+rVV10 single point (3 atoms, 4,000 k-points, spin-polarised): 26 s on 16 vCPUs (AMD EPYC).", "Together these used 40 vCPU-minutes."]}}